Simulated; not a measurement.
{"series": "Core levels after adsorption of Cl2 on hydroxylated crystalline oxides", "what_changes": "the oxide", "about": "These values are gathered from the members' own records, and the series may have further members that aren't given here. A pair of members is compared in the methods that have both. The methods disagree on it if two put it in opposite orders, each by more than any stated margin, and it's otherwise too close to tell if one is within that margin. Signs are counted likewise. A percentage is null where the mean size is within the margin. Agreement between methods doesn't show that they're right.", "quantities": [{"quantity": "Cl 2p3/2 binding energy from the clean face's vacuum level, in eV", "methods_and_checks": ["Plane-wave PAW DFT in VASP 6.6.1, as the difference of total energies with and without a core hole, corrected on a surface for the hole's periodic images. Each functional takes the same structure, which r²SCAN+rVV10 in our DFT code relaxed, mostly from a learned potential's proposal. Each element's binding energies are tied to one measured line, so the functionals' agreement on their size shows little, and it's their changes between members that test them. The runs have a frozen core, and on our test molecules r²SCAN's 2p shifts of Al, Si, P and S were on average 6 to 7% larger than all-electron PySCF's, by up to 0.6 eV, and some metals' were off by as large a share or more. A small shift whose initial- and final-state parts nearly cancel can be off by a larger one. A member with unlike atoms of an element gives the sort that its note names. Unless the quantity names an element, that atom can be of another element from one member to the next, as the one that binds comes first. Outside metals each face has its own zero, its vacuum level, so a change of binding energy between faces includes that of their potentials, and spectra wouldn't show it as it stands. Members can differ in their site and coverage, and their own records have the known errors."], "members": [{"member": "hydroxylated wurtzite ZnO(0001), with 5.6 bridging OH per nm²", "note": "2p3/2 of Cl in Cl2, bonded to Cl, and to O of the surface; its own record has a doubt; its sort is unchecked against measurements. Its energy was slow to settle, probably as electrons drifted into a level that the hole pulls down, so every functional's value may include some or all of that transfer. Its values, but for PBEsol's, are from a second start, which stops sooner, with less transfer of electrons, and where a transfer is real the first may be the better.", "HSE06": 203.92, "PBEsol": 203.5}, {"member": "hydroxylated monoclinic ZrO₂(-111), with 4.5 bridging OH per nm²", "note": "2p3/2 of Cl in Cl2, bonded to Cl, and to O and Zr of the surface; its own record has a doubt; its sort is unchecked against measurements. Its energy was slow to settle, probably as electrons drifted into a level that the hole pulls down, so every functional's value may include some or all of that transfer.", "r²SCAN": 205.09, "HSE06": 205.47, "PBEsol": 205.08}, {"member": "hydroxylated monoclinic HfO₂(-111), with 2.3 terminal OH and 2.3 bridging OH per nm²", "note": "2p3/2 of Cl in Cl2, bonded to Cl, and to Hf of the surface; its own record has a doubt; its sort is unchecked against measurements. Its energy was slow to settle, probably as electrons drifted into a level that the hole pulls down, so every functional's value may include some or all of that transfer. Its values, but for PBEsol's, are from a second start, which stops sooner, with less transfer of electrons, and where a transfer is real the first may be the better.", "r²SCAN": 205.57, "HSE06": 205.82, "PBEsol": 205.44}]}, {"quantity": "shift from free Cl2's Cl bonded to Cl, in eV", "methods_and_checks": ["Plane-wave PAW DFT in VASP 6.6.1, as the difference of total energies with and without a core hole, corrected on a surface for the hole's periodic images. Each functional takes the same structure, which r²SCAN+rVV10 in our DFT code relaxed, mostly from a learned potential's proposal. Each element's binding energies are tied to one measured line, so the functionals' agreement on their size shows little, and it's their changes between members that test them. The runs have a frozen core, and on our test molecules r²SCAN's 2p shifts of Al, Si, P and S were on average 6 to 7% larger than all-electron PySCF's, by up to 0.6 eV, and some metals' were off by as large a share or more. A small shift whose initial- and final-state parts nearly cancel can be off by a larger one. A member with unlike atoms of an element gives the sort that its note names. Unless the quantity names an element, that atom can be of another element from one member to the next, as the one that binds comes first. Outside metals each face has its own zero, its vacuum level, so a change of binding energy between faces includes that of their potentials, and spectra wouldn't show it as it stands. Members can differ in their site and coverage, and their own records have the known errors."], "members": [{"member": "hydroxylated wurtzite ZnO(0001), with 5.6 bridging OH per nm²", "note": "2p3/2 of Cl in Cl2, bonded to Cl, and to O of the surface; counted from free Cl2's Cl bonded to Cl; its own record has a doubt; its sort is unchecked against measurements. Its energy was slow to settle, probably as electrons drifted into a level that the hole pulls down, so every functional's value may include some or all of that transfer. Its values, but for PBEsol's, are from a second start, which stops sooner, with less transfer of electrons, and where a transfer is real the first may be the better.", "r²SCAN": -4.34, "HSE06": -3.97, "PBEsol": -4.41}, {"member": "hydroxylated monoclinic ZrO₂(-111), with 4.5 bridging OH per nm²", "note": "2p3/2 of Cl in Cl2, bonded to Cl, and to O and Zr of the surface; counted from free Cl2's Cl bonded to Cl; its own record has a doubt; its sort is unchecked against measurements. Its energy was slow to settle, probably as electrons drifted into a level that the hole pulls down, so every functional's value may include some or all of that transfer.", "r²SCAN": -2.83, "HSE06": -2.42, "PBEsol": -2.83}, {"member": "hydroxylated monoclinic HfO₂(-111), with 2.3 terminal OH and 2.3 bridging OH per nm²", "note": "2p3/2 of Cl in Cl2, bonded to Cl, and to Hf of the surface; counted from free Cl2's Cl bonded to Cl; its own record has a doubt; its sort is unchecked against measurements. Its energy was slow to settle, probably as electrons drifted into a level that the hole pulls down, so every functional's value may include some or all of that transfer. Its values, but for PBEsol's, are from a second start, which stops sooner, with less transfer of electrons, and where a transfer is real the first may be the better.", "r²SCAN": -2.35, "HSE06": -2.07, "PBEsol": -2.46}], "agreement": {"margin": 0.1, "all methods": {"on_each_member's_sign": {"agree": 3, "disagree": 0}, "on_each_pair's_order": {"agree": 3, "disagree": 0}}, "HSE06 against r²SCAN": {"on_each_member's_sign": {"agree": 3, "disagree": 0}, "on_each_pair's_order": {"agree": 3, "disagree": 0}, "mean_difference": 0.353, "mean_absolute_difference_as_percent_of_the_mean_size": 11.1, "mean_absolute_difference_in_changes_between_members_as_percent_of_their_mean_size": 6.5}, "PBEsol against r²SCAN": {"on_each_member's_sign": {"agree": 3, "disagree": 0}, "on_each_pair's_order": {"agree": 3, "disagree": 0}, "mean_difference": -0.06, "mean_absolute_difference_as_percent_of_the_mean_size": 1.9, "mean_absolute_difference_in_changes_between_members_as_percent_of_their_mean_size": 5.5}}}, {"quantity": "shift from the substrate's own line, of a surface atom that the species has changed, in eV", "methods_and_checks": ["Plane-wave PAW DFT in VASP 6.6.1, as the difference of total energies with and without a core hole, corrected on a surface for the hole's periodic images. Each functional takes the same structure, which r²SCAN+rVV10 in our DFT code relaxed, mostly from a learned potential's proposal. Each element's binding energies are tied to one measured line, so the functionals' agreement on their size shows little, and it's their changes between members that test them. The runs have a frozen core, and on our test molecules r²SCAN's 2p shifts of Al, Si, P and S were on average 6 to 7% larger than all-electron PySCF's, by up to 0.6 eV, and some metals' were off by as large a share or more. A small shift whose initial- and final-state parts nearly cancel can be off by a larger one. A member with unlike atoms of an element gives the sort that its note names. Unless the quantity names an element, that atom can be of another element from one member to the next, as the one that binds comes first. Outside metals each face has its own zero, its vacuum level, so a change of binding energy between faces includes that of their potentials, and spectra wouldn't show it as it stands. Members can differ in their site and coverage, and their own records have the known errors."], "members": [{"member": "hydroxylated wurtzite ZnO(0001), with 5.6 bridging OH per nm²", "note": "1s of surface O bonded to H and Zn, and to Cl of the species; its own record has a doubt; its sort is unchecked against measurements. Its energy was slow to settle, probably as electrons drifted into a level that the hole pulls down, so every functional's value may include some or all of that transfer. Its values, but for PBEsol's, are from a second start, which stops sooner, with less transfer of electrons, and where a transfer is real the first may be the better. Its polar slab has a field that, by a PBEsol test of one ending, lowers the top's lines against the substrate's own by roughly 0.2 eV, which can be most of a shift.", "r²SCAN": 2.36, "HSE06": 2.5, "PBEsol": 2.08}, {"member": "hydroxylated monoclinic ZrO₂(-111), with 4.5 bridging OH per nm²", "note": "3d5/2 of surface Zr bonded to 6 O, and to Cl of the species; its sort is unchecked against measurements", "r²SCAN": -0.23, "HSE06": -0.24, "PBEsol": -0.21}, {"member": "hydroxylated monoclinic HfO₂(-111), with 2.3 terminal OH and 2.3 bridging OH per nm²", "note": "4f7/2 of surface Hf bonded to 6 O, and to Cl of the species; its sort is unchecked against measurements", "r²SCAN": 0.19, "HSE06": 0.23, "PBEsol": 0.18}], "agreement": {"margin": 0.1, "all methods": {"on_each_member's_sign": {"agree": 3, "disagree": 0}, "on_each_pair's_order": {"agree": 3, "disagree": 0}}, "HSE06 against r²SCAN": {"on_each_member's_sign": {"agree": 3, "disagree": 0}, "on_each_pair's_order": {"agree": 3, "disagree": 0}, "mean_difference": 0.0567, "mean_absolute_difference_as_percent_of_the_mean_size": 6.8, "mean_absolute_difference_in_changes_between_members_as_percent_of_their_mean_size": 5.8}, "PBEsol against r²SCAN": {"on_each_member's_sign": {"agree": 3, "disagree": 0}, "on_each_pair's_order": {"agree": 3, "disagree": 0}, "mean_difference": -0.09, "mean_absolute_difference_as_percent_of_the_mean_size": 11.2, "mean_absolute_difference_in_changes_between_members_as_percent_of_their_mean_size": 11.6}}}]}